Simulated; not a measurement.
{"series": "H at one In vacancy (at In13, a vacancy of In) in a stack of amorphous HfO₂ on amorphous In₂O₃, by the number of passivating atoms", "what_changes": "the number of passivating atoms", "about": "These values are gathered from the members' own records, and the series may have further members that aren't given here. A pair of members is compared in the methods that have both. The methods disagree on it if two put it in opposite orders, each by more than any stated margin, and it's otherwise too close to tell if one is within that margin. Signs are counted likewise. A percentage is null where the mean size is within the margin. Agreement between methods doesn't show that they're right.", "quantities": [{"quantity": "the binding energy against the free atoms or radicals, in eV, with the Fermi level at mid-gap in amorphous In₂O₃", "methods_and_checks": ["Plane-wave PAW DFT, with waves that fade out about a cutoff of 510 eV and end at 561, the one k-point (¼, ¼, ¼) and 0.01 eV of Gaussian smearing. The meta-GGA r²SCAN and the screened hybrid HSE06 each relaxed all the atoms, at a fixed lattice. The learned potential PET-MAD proposed the forms. Each defect is in its lowest held charge, and a group such as OH is whole unless a note says otherwise. A layer's band edges are calculated apart, in the same functional on a k-mesh, and lined up by the potential at its inner atoms. They are the bulk material's, and lack a thin layer's confinement, though a monolayer's are those of the lone sheet. A crystal's have r²SCAN's shift from spin–orbit coupling, which nothing else has, and a glass's lie in the tails of its bands. Against 10 measured activation energies of H₂'s reaction with dangling bonds and of the H's loss, with zero-point terms, HSE06 was 0.35 eV off on average (16% of their size). That missed our marks, but beat predicting no change between like cases. The others' mean misses were: HISS 0.36 eV (17%), r²SCAN 0.39 eV (18%). At the Si and Ge of a channel, its barriers counted from H₂ in the gas were on average 0.33 eV too low (21%), and its energies to free an H atom 0.48 eV too high (18%). Some of the measured barriers count from H₂ dissolved in the oxide, which could move that first error by 0.1 eV (6%) either way. Those are all in Si, SiGe, SiC or SiO₂, and no other material's, passivant's or step's energy was checked. r²SCAN's anharmonic X–H stretches were on average 2.6% from 12 measured ones, some of them on free surfaces. That failed our check, as it did no better between like cases than predicting no change. Against 10 measured levels of dangling bonds at Si and SiC under SiO₂, HSE06 was 0.58 eV off on average (28% of the gap). That failed our check, as it did no better between like cases than predicting no change. On Si its +1/0 levels were on average 0.31 eV too low (28%), and its 0/−1 levels 0.13 eV too high (12%). On SiC those of a C adatom over a second-layer C, which may not be the measured centre, were 2.01 eV too high (62%). Against 46 measured levels of main-group defects in bulk crystals, placed in the middle of such stacks' channels, HSE06 gave a value for 43, and was 0.13 eV off on average (7% of the gap). That missed our marks, but beat predicting no change between like cases. Against 24 measured levels of transition metals placed likewise, HSE06 was 0.18 eV off on average (13% of the gap). That passed our check. Against 9 measured levels in insulators, which are less surely assigned, HSE06 gave a value for 7, and was 0.54 eV off on average (8% of the insulator's calculated gap), mostly too low. That missed our marks, but beat predicting no change between like cases. Against 36 measured valence offsets at insulators, HSE06 was 0.73 eV off on average (36% of their size), mostly too low. That missed our marks, but beat predicting no change between like cases. HSE06's isotropic hyperfine couplings were a median of 22% from 9 measured ones. That missed our marks, but beat predicting no change between like cases."]}, {"quantity": "the energy that passivation takes up, in eV, with atoms exchanged with their elements and the Fermi level at mid-gap in amorphous In₂O₃", "methods_and_checks": ["Plane-wave PAW DFT, with waves that fade out about a cutoff of 510 eV and end at 561, the one k-point (¼, ¼, ¼) and 0.01 eV of Gaussian smearing. The meta-GGA r²SCAN and the screened hybrid HSE06 each relaxed all the atoms, at a fixed lattice. The learned potential PET-MAD proposed the forms. Each defect is in its lowest held charge, and a group such as OH is whole unless a note says otherwise. A layer's band edges are calculated apart, in the same functional on a k-mesh, and lined up by the potential at its inner atoms. They are the bulk material's, and lack a thin layer's confinement, though a monolayer's are those of the lone sheet. A crystal's have r²SCAN's shift from spin–orbit coupling, which nothing else has, and a glass's lie in the tails of its bands. Against 10 measured activation energies of H₂'s reaction with dangling bonds and of the H's loss, with zero-point terms, HSE06 was 0.35 eV off on average (16% of their size). That missed our marks, but beat predicting no change between like cases. The others' mean misses were: HISS 0.36 eV (17%), r²SCAN 0.39 eV (18%). At the Si and Ge of a channel, its barriers counted from H₂ in the gas were on average 0.33 eV too low (21%), and its energies to free an H atom 0.48 eV too high (18%). Some of the measured barriers count from H₂ dissolved in the oxide, which could move that first error by 0.1 eV (6%) either way. Those are all in Si, SiGe, SiC or SiO₂, and no other material's, passivant's or step's energy was checked. r²SCAN's anharmonic X–H stretches were on average 2.6% from 12 measured ones, some of them on free surfaces. That failed our check, as it did no better between like cases than predicting no change. Against 10 measured levels of dangling bonds at Si and SiC under SiO₂, HSE06 was 0.58 eV off on average (28% of the gap). That failed our check, as it did no better between like cases than predicting no change. On Si its +1/0 levels were on average 0.31 eV too low (28%), and its 0/−1 levels 0.13 eV too high (12%). On SiC those of a C adatom over a second-layer C, which may not be the measured centre, were 2.01 eV too high (62%). Against 46 measured levels of main-group defects in bulk crystals, placed in the middle of such stacks' channels, HSE06 gave a value for 43, and was 0.13 eV off on average (7% of the gap). That missed our marks, but beat predicting no change between like cases. Against 24 measured levels of transition metals placed likewise, HSE06 was 0.18 eV off on average (13% of the gap). That passed our check. Against 9 measured levels in insulators, which are less surely assigned, HSE06 gave a value for 7, and was 0.54 eV off on average (8% of the insulator's calculated gap), mostly too low. That missed our marks, but beat predicting no change between like cases. Against 36 measured valence offsets at insulators, HSE06 was 0.73 eV off on average (36% of their size), mostly too low. That missed our marks, but beat predicting no change between like cases. HSE06's isotropic hyperfine couplings were a median of 22% from 9 measured ones. That missed our marks, but beat predicting no change between like cases."]}, {"quantity": "the level +2/+1 with the passivant, in eV over the valence edge of amorphous In₂O₃", "methods_and_checks": ["Plane-wave PAW DFT, with waves that fade out about a cutoff of 510 eV and end at 561, the one k-point (¼, ¼, ¼) and 0.01 eV of Gaussian smearing. The meta-GGA r²SCAN and the screened hybrid HSE06 each relaxed all the atoms, at a fixed lattice. The learned potential PET-MAD proposed the forms. Each defect is in its lowest held charge, and a group such as OH is whole unless a note says otherwise. A layer's band edges are calculated apart, in the same functional on a k-mesh, and lined up by the potential at its inner atoms. They are the bulk material's, and lack a thin layer's confinement, though a monolayer's are those of the lone sheet. A crystal's have r²SCAN's shift from spin–orbit coupling, which nothing else has, and a glass's lie in the tails of its bands. Against 10 measured activation energies of H₂'s reaction with dangling bonds and of the H's loss, with zero-point terms, HSE06 was 0.35 eV off on average (16% of their size). That missed our marks, but beat predicting no change between like cases. The others' mean misses were: HISS 0.36 eV (17%), r²SCAN 0.39 eV (18%). At the Si and Ge of a channel, its barriers counted from H₂ in the gas were on average 0.33 eV too low (21%), and its energies to free an H atom 0.48 eV too high (18%). Some of the measured barriers count from H₂ dissolved in the oxide, which could move that first error by 0.1 eV (6%) either way. Those are all in Si, SiGe, SiC or SiO₂, and no other material's, passivant's or step's energy was checked. r²SCAN's anharmonic X–H stretches were on average 2.6% from 12 measured ones, some of them on free surfaces. That failed our check, as it did no better between like cases than predicting no change. Against 10 measured levels of dangling bonds at Si and SiC under SiO₂, HSE06 was 0.58 eV off on average (28% of the gap). That failed our check, as it did no better between like cases than predicting no change. On Si its +1/0 levels were on average 0.31 eV too low (28%), and its 0/−1 levels 0.13 eV too high (12%). On SiC those of a C adatom over a second-layer C, which may not be the measured centre, were 2.01 eV too high (62%). Against 46 measured levels of main-group defects in bulk crystals, placed in the middle of such stacks' channels, HSE06 gave a value for 43, and was 0.13 eV off on average (7% of the gap). That missed our marks, but beat predicting no change between like cases. Against 24 measured levels of transition metals placed likewise, HSE06 was 0.18 eV off on average (13% of the gap). That passed our check. Against 9 measured levels in insulators, which are less surely assigned, HSE06 gave a value for 7, and was 0.54 eV off on average (8% of the insulator's calculated gap), mostly too low. That missed our marks, but beat predicting no change between like cases. Against 36 measured valence offsets at insulators, HSE06 was 0.73 eV off on average (36% of their size), mostly too low. That missed our marks, but beat predicting no change between like cases. HSE06's isotropic hyperfine couplings were a median of 22% from 9 measured ones. That missed our marks, but beat predicting no change between like cases."]}, {"quantity": "the level +1/0 with the passivant, in eV over the valence edge of amorphous In₂O₃", "methods_and_checks": ["Plane-wave PAW DFT, with waves that fade out about a cutoff of 510 eV and end at 561, the one k-point (¼, ¼, ¼) and 0.01 eV of Gaussian smearing. The meta-GGA r²SCAN and the screened hybrid HSE06 each relaxed all the atoms, at a fixed lattice. The learned potential PET-MAD proposed the forms. Each defect is in its lowest held charge, and a group such as OH is whole unless a note says otherwise. A layer's band edges are calculated apart, in the same functional on a k-mesh, and lined up by the potential at its inner atoms. They are the bulk material's, and lack a thin layer's confinement, though a monolayer's are those of the lone sheet. A crystal's have r²SCAN's shift from spin–orbit coupling, which nothing else has, and a glass's lie in the tails of its bands. Against 10 measured activation energies of H₂'s reaction with dangling bonds and of the H's loss, with zero-point terms, HSE06 was 0.35 eV off on average (16% of their size). That missed our marks, but beat predicting no change between like cases. The others' mean misses were: HISS 0.36 eV (17%), r²SCAN 0.39 eV (18%). At the Si and Ge of a channel, its barriers counted from H₂ in the gas were on average 0.33 eV too low (21%), and its energies to free an H atom 0.48 eV too high (18%). Some of the measured barriers count from H₂ dissolved in the oxide, which could move that first error by 0.1 eV (6%) either way. Those are all in Si, SiGe, SiC or SiO₂, and no other material's, passivant's or step's energy was checked. r²SCAN's anharmonic X–H stretches were on average 2.6% from 12 measured ones, some of them on free surfaces. That failed our check, as it did no better between like cases than predicting no change. Against 10 measured levels of dangling bonds at Si and SiC under SiO₂, HSE06 was 0.58 eV off on average (28% of the gap). That failed our check, as it did no better between like cases than predicting no change. On Si its +1/0 levels were on average 0.31 eV too low (28%), and its 0/−1 levels 0.13 eV too high (12%). On SiC those of a C adatom over a second-layer C, which may not be the measured centre, were 2.01 eV too high (62%). Against 46 measured levels of main-group defects in bulk crystals, placed in the middle of such stacks' channels, HSE06 gave a value for 43, and was 0.13 eV off on average (7% of the gap). That missed our marks, but beat predicting no change between like cases. Against 24 measured levels of transition metals placed likewise, HSE06 was 0.18 eV off on average (13% of the gap). That passed our check. Against 9 measured levels in insulators, which are less surely assigned, HSE06 gave a value for 7, and was 0.54 eV off on average (8% of the insulator's calculated gap), mostly too low. That missed our marks, but beat predicting no change between like cases. Against 36 measured valence offsets at insulators, HSE06 was 0.73 eV off on average (36% of their size), mostly too low. That missed our marks, but beat predicting no change between like cases. HSE06's isotropic hyperfine couplings were a median of 22% from 9 measured ones. That missed our marks, but beat predicting no change between like cases."]}, {"quantity": "the level 0/−1 with the passivant, in eV over the valence edge of amorphous In₂O₃", "methods_and_checks": ["Plane-wave PAW DFT, with waves that fade out about a cutoff of 510 eV and end at 561, the one k-point (¼, ¼, ¼) and 0.01 eV of Gaussian smearing. The meta-GGA r²SCAN and the screened hybrid HSE06 each relaxed all the atoms, at a fixed lattice. The learned potential PET-MAD proposed the forms. Each defect is in its lowest held charge, and a group such as OH is whole unless a note says otherwise. A layer's band edges are calculated apart, in the same functional on a k-mesh, and lined up by the potential at its inner atoms. They are the bulk material's, and lack a thin layer's confinement, though a monolayer's are those of the lone sheet. A crystal's have r²SCAN's shift from spin–orbit coupling, which nothing else has, and a glass's lie in the tails of its bands. Against 10 measured activation energies of H₂'s reaction with dangling bonds and of the H's loss, with zero-point terms, HSE06 was 0.35 eV off on average (16% of their size). That missed our marks, but beat predicting no change between like cases. The others' mean misses were: HISS 0.36 eV (17%), r²SCAN 0.39 eV (18%). At the Si and Ge of a channel, its barriers counted from H₂ in the gas were on average 0.33 eV too low (21%), and its energies to free an H atom 0.48 eV too high (18%). Some of the measured barriers count from H₂ dissolved in the oxide, which could move that first error by 0.1 eV (6%) either way. Those are all in Si, SiGe, SiC or SiO₂, and no other material's, passivant's or step's energy was checked. r²SCAN's anharmonic X–H stretches were on average 2.6% from 12 measured ones, some of them on free surfaces. That failed our check, as it did no better between like cases than predicting no change. Against 10 measured levels of dangling bonds at Si and SiC under SiO₂, HSE06 was 0.58 eV off on average (28% of the gap). That failed our check, as it did no better between like cases than predicting no change. On Si its +1/0 levels were on average 0.31 eV too low (28%), and its 0/−1 levels 0.13 eV too high (12%). On SiC those of a C adatom over a second-layer C, which may not be the measured centre, were 2.01 eV too high (62%). Against 46 measured levels of main-group defects in bulk crystals, placed in the middle of such stacks' channels, HSE06 gave a value for 43, and was 0.13 eV off on average (7% of the gap). That missed our marks, but beat predicting no change between like cases. Against 24 measured levels of transition metals placed likewise, HSE06 was 0.18 eV off on average (13% of the gap). That passed our check. Against 9 measured levels in insulators, which are less surely assigned, HSE06 gave a value for 7, and was 0.54 eV off on average (8% of the insulator's calculated gap), mostly too low. That missed our marks, but beat predicting no change between like cases. Against 36 measured valence offsets at insulators, HSE06 was 0.73 eV off on average (36% of their size), mostly too low. That missed our marks, but beat predicting no change between like cases. HSE06's isotropic hyperfine couplings were a median of 22% from 9 measured ones. That missed our marks, but beat predicting no change between like cases."], "members": [{"member": "H", "note": "In HSE06 these two charges are never the lowest together. Bare: In HSE06 these atoms have left their sites in the clean stack, by up to 1.9 Å: in charge +2, O61. The energies and levels of such a charge include that rearrangement. Bare: In HSE06's charge +2 and +1 the stack's own anions have bonded to each other (O190–O203), which takes two holes. A level that makes such a bond may be the stack's own, and the search reaches it beside only some defects. With the passivant: In HSE06 these atoms have left their sites in the clean stack, by up to 2.0 Å: in charge +3, O61. The energies and levels of such a charge include that rearrangement. With the passivant: In charge −2 the atoms ended in different forms in HSE06 and r²SCAN, so part of their difference is one of structure. With the passivant: In HSE06's charge +3 and +2 the stack's own anions have bonded to each other (O190–O203), which takes two holes. A level that makes such a bond may be the stack's own, and the search reaches it beside only some defects.", "HSE06": 1.5, "HISS": 1.96, "TASK": 0.18, "r²SCAN": 0.4}, {"member": "2 H", "note": "In HSE06 these two charges are never the lowest together. Bare: In HSE06 these atoms have left their sites in the clean stack, by up to 1.9 Å: in charge +2, O61. The energies and levels of such a charge include that rearrangement. Bare: In HSE06's charge +2 and +1 the stack's own anions have bonded to each other (O190–O203), which takes two holes. A level that makes such a bond may be the stack's own, and the search reaches it beside only some defects. With the passivant: In HSE06 these atoms have left their sites in the clean stack, by up to 2.2 Å: in charge +4 and +3, O61. The energies and levels of such a charge include that rearrangement. With the passivant: In charge 0 the atoms ended in different forms in HSE06 and r²SCAN, so part of their difference is one of structure. With the passivant: In HSE06's charge +4 the stack has rebonded well beyond the defect, and an atom over 5 Å away has moved by over 1 Å. Its energy and levels include that rearrangement. With the passivant: In HSE06's charge +4, +3 and +1 the stack's own anions have bonded to each other (O190–O203 and O129–O190), which takes two holes. A level that makes such a bond may be the stack's own, and the search reaches it beside only some defects. ", "HSE06": 0.88, "HISS": 1.28, "TASK": 0.15, "r²SCAN": 0.28}], "agreement": {"margin": 0.05, "HISS against HSE06": {"on_each_member's_sign": {"agree": 2, "disagree": 0}, "on_each_pair's_order": {"agree": 1, "disagree": 0}, "mean_difference": 0.43, "mean_absolute_difference_as_percent_of_the_mean_size": 36.1, "mean_absolute_difference_in_changes_between_members_as_percent_of_their_mean_size": 9.7}, "TASK against HSE06": {"on_each_member's_sign": {"agree": 2, "disagree": 0}, "on_each_pair's_order": {"agree": 0, "disagree": 0, "too_close_to_tell": 1}, "mean_difference": -1.02, "mean_absolute_difference_as_percent_of_the_mean_size": 86.1, "mean_absolute_difference_in_changes_between_members_as_percent_of_their_mean_size": 95.2}, "r²SCAN against HSE06": {"on_each_member's_sign": {"agree": 2, "disagree": 0}, "on_each_pair's_order": {"agree": 1, "disagree": 0}, "mean_difference": -0.85, "mean_absolute_difference_as_percent_of_the_mean_size": 71.4, "mean_absolute_difference_in_changes_between_members_as_percent_of_their_mean_size": 80.6}}}]}